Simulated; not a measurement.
{"formula": "As2Te3", "space_group": "C2/m", "property": "a dopant's or impurity's charge states, levels and formation energy", "of": {"defect": "C on Te's site", "site": ["Te", "4i", 0.4653, 0, 0.7121]}, "series": ["Guests on Te's site in As2Te3 (C2/m)", "C on Te's site in different crystals"], "results": {"r²SCAN+rVV10": {"method": {"name": "r²SCAN+rVV10 supercell at one k-point, searched from several starting structures in PBEsol, corrected for its size, and set against HSE06's band edges", "program": "VASP 6.6.1 for the supercells and the alignment of the band edges, and our DFT code for the host's permittivities, gap in HSE06 and competing phases, with our own scripts for the search, the relaxations and the size correction", "known_error": "As it's run here, against 16 measured levels of s and p elements on a site (12 in Si or Ge), this method was 0.09 eV off on average, or 7% of the gap (34% at worst), where guessing mid-gap is 31% off. That passed our mark. It gave no value for 2 more. For impurities of all sorts it missed our pass mark in Ge, since it lacked over a fifth of the levels and it often mistook the change from one guest to another: 29 levels were 24% of the gap off on average, and mostly too high. The tests of the method as it's run here weren't blind: the calculation, and our rules for which values count, were refined after results on those cases had been seen, though nothing was fitted to them. Formation energies were checked only for 8 interstitial 3d metals in Si, and were 0.43 eV (16%) from measured ones on average, and mostly too low.", "formation_energies": "They are VASP's, and aren't shifted to our DFT code's, since no repeat in that code gave one. Only one of the host's elements is set by our DFT code's formation energy of the host. VASP's PAW files here are lighter, and on 247 binary compounds such files' formation energies differed from our DFT code's by 2% on average, but by up to 0.6 eV an ion in oxides."}, "values": {"stable_charges": null, "transition_levels": null, "formation_energy_with_fermi_level_at_valence_band_top_eV": null, "formation_energy_with_fermi_level_in_mid_gap_eV": null}}, "HSE06": {"method": {"name": "HSE06 supercell at one k-point, with the atoms relaxed from where r²SCAN+rVV10 left them after a search in PBEsol, and corrected for its size", "program": "Our DFT code, after the semilocal runs in VASP 6.6.1, with our own scripts for the search, the relaxations and the size correction", "known_error": "As it's run here, against 18 measured levels of s and p elements on a site (13 in Si or Ge), this method was 0.08 eV off on average, or 9% of the gap (36% at worst), and mostly too high, where guessing mid-gap is 32% off. That passed our mark. For impurities of all sorts it missed our pass mark in Ge, since it lacked over a fifth of the levels and it often mistook the change from one guest to another: 30 levels were 24% of the gap off on average, and mostly too high. The tests of the method as it's run here weren't blind: the calculation, and our rules for which values count, were refined after results on those cases had been seen, though nothing was fitted to them."}, "values": {"stable_charges": null, "transition_levels": null}}, "DD-RSH-CAM": {"method": {"name": "DD-RSH-CAM supercell at one k-point, with the atoms relaxed from where r²SCAN+rVV10 left them after a search in PBEsol, and corrected for its size", "program": "Our DFT code, after the semilocal runs in VASP 6.6.1, with our own scripts for the search, the relaxations and the size correction", "known_error": "As it's run here, against 16 measured levels of s and p elements on a site (13 in Si or Ge), this method was 0.10 eV off on average, or 10% of the gap (42% at worst), and mostly too high, where guessing mid-gap is 31% off. That passed our mark. It gave no value for 2 more. For impurities of all sorts it missed our pass mark in Ge, since it lacked over a fifth of the levels and it often mistook the change from one guest to another: 30 levels were 23% of the gap off on average, and mostly too high. The tests of the method as it's run here weren't blind: the calculation, and our rules for which values count, were refined after results on those cases had been seen, though nothing was fitted to them."}, "values": {"stable_charges": null, "transition_levels": null}}}, "explaining_quantities": {"about": "These are for the first supercell, and the charges that came out stable, except those whose energy is only an estimate. Each functional relaxes from the last one's structure, and stops once it's predicted to gain under 8 meV more (16 in r²SCAN, after its first step), so distances may be a few hundredths of an Å off its own minimum, or still the last one's. One k-point can split bonds that should be equal, by as much as 6% for a soft centre in a narrow gap, and so a splitting of that size doesn't show a real distortion. A guest's move off its site may be false too. Orbitals are Kohn–Sham ones at the supercell's one k-point, which misses the band edges, and count from that functional's own valence-band top with no correction for the cell's charge, so they aren't transition levels. The nearest atoms needn't all be bonded.", "host_band_edges_on_r²SCAN+rVV10's_structure_with_the_mean_potentials_aligned": {"r²SCAN+rVV10": {"valence_band_top_eV": 0.0}, "HSE06": {"valence_band_top_eV": -0.15, "conduction_band_bottom_eV": 0.61}}, "r²SCAN+rVV10": {"moments_and_shares": "within VASP's atomic spheres", "nearest_atoms_of_the_replaced_atom_Å": {"As": [2.69, 2.7]}, "by_charge": {"+2": {"is_settled": false, "nearest_atoms_Å": {"Te": [2.09]}, "guest_off_its_site_Å": 2.27, "largest_move_of_a_host_atom_Å": 0.87, "the_cell's_moment_μB": 0, "highest_filled_orbital": {"eV": -0.1, "percent_on_the_guest": 7}, "lowest_empty_orbital": {"eV": 0.61, "percent_on_the_guest": 2}}, "0": {"is_settled": false, "nearest_atoms_Å": {"As": [1.92], "Te": [2.11]}, "guest_off_its_site_Å": 2.08, "largest_move_of_a_host_atom_Å": 0.91, "the_cell's_moment_μB": 0, "highest_filled_orbital": {"eV": -0.13, "percent_on_the_guest": 7}, "lowest_empty_orbital": {"eV": 0.66, "percent_on_the_guest": 0}}, "-2": {"is_settled": false, "nearest_atoms_Å": {"As": [1.99]}, "guest_off_its_site_Å": 0.86, "largest_move_of_a_host_atom_Å": 0.53, "the_cell's_moment_μB": 0, "highest_filled_orbital": {"eV": -0.07, "percent_on_the_guest": 2}, "lowest_empty_orbital": {"eV": 0.51, "percent_on_the_guest": 2}}}}, "DD-RSH-CAM": {"moments_and_shares": "Hirshfeld's and Voronoi's, in our DFT code", "nearest_atoms_of_the_replaced_atom_Å": {"As": [2.69, 2.69, 3.0]}, "by_charge": {"+4": {"is_settled": false, "nearest_atoms_Å": {"As": [1.96], "Te": [2.03]}, "guest_off_its_site_Å": 4.62, "largest_move_of_a_host_atom_Å": 1.01, "the_cell's_moment_μB": 0, "highest_filled_orbital": {"eV": -0.19, "percent_on_the_guest": 0}, "lowest_empty_orbital": {"eV": 0.24, "percent_on_the_guest": 2}}, "+2": {"is_settled": false, "nearest_atoms_Å": {"Te": [2.08]}, "guest_off_its_site_Å": 2.28, "largest_move_of_a_host_atom_Å": 0.87, "the_cell's_moment_μB": 0, "highest_filled_orbital": {"eV": -0.13, "percent_on_the_guest": 8}, "lowest_empty_orbital": {"eV": 0.76, "percent_on_the_guest": 2}}, "0": {"is_settled": false, "nearest_atoms_Å": {"As": [1.92], "Te": [2.09]}, "guest_off_its_site_Å": 2.08, "largest_move_of_a_host_atom_Å": 0.91, "the_cell's_moment_μB": 0, "highest_filled_orbital": {"eV": -0.16, "percent_on_the_guest": 9}, "lowest_empty_orbital": {"eV": 0.83, "percent_on_the_guest": 2}}, "-2": {"is_settled": false, "nearest_atoms_Å": {"As": [1.96]}, "guest_off_its_site_Å": 0.9, "largest_move_of_a_host_atom_Å": 0.51, "the_cell's_moment_μB": 0, "highest_filled_orbital": {"percent_on_the_guest": 2}, "lowest_empty_orbital": {"eV": 0.65, "percent_on_the_guest": 2}}}}}, "structure": {"host": {"relaxed_in": "r²SCAN+rVV10", "relaxed_by": "our DFT code", "cell": {"a": 14.613, "b": 4.022, "c": 9.989, "beta": 94.73}, "sites": [["As", "4i", 0.1175, 0, 0.4386], ["As", "4i", 0.2951, 0, 0.8586], ["Te", "4i", 0.1283, 0, 0.9679], ["Te", "4i", 0.2785, 0, 0.3361], ["Te", "4i", 0.4653, 0, 0.7121]], "starting_structure": "a measured one from the Crystallography Open Database"}, "defect_in_r²SCAN+rVV10": {"supercell_vectors_Å": [[-0.856, 0.0, 9.952], [7.307, -10.054, 0.024], [7.307, 10.054, 0.024]], "the_16_nearest_atoms_from_the_guest_by_charge_Å": {"+2, not settled": [["As", -0.66, 1.71, 0.34], ["As", 0.44, -0.59, -1.75], ["Te", 0.04, -1.05, 1.81], ["Te", -2.2, -1.1, -2.01], ["As", -1.3, -3.18, 0.18], ["Te", 1.54, -2.96, -1.0], ["Te", -3.2, 1.26, 1.15], ["Te", -1.69, 2.94, -1.76], ["As", -2.57, -0.8, 2.79], ["Te", 3.73, -0.88, 1.29], ["Te", 0.38, 3.41, 2.41], ["As", 0.54, 3.63, -3.02], ["Te", 1.97, 0.94, 4.32], ["Te", 3.63, 2.96, 1.21], ["Te", -3.73, -2.96, 1.26], ["As", -2.33, 3.14, 3.16]], "0, not settled": [["As", -0.74, 1.69, -0.12], ["As", 0.27, -0.64, -1.79], ["Te", -0.13, -1.14, 1.77], ["Te", -2.35, -1.13, -2.06], ["Te", 1.36, -3.04, -1.05], ["As", -1.42, -3.23, 0.16], ["Te", -3.29, 1.17, 0.88], ["Te", 3.43, -0.83, 1.14], ["Te", -0.11, 3.25, 2.02], ["As", -2.79, -0.88, 2.64], ["Te", 1.58, 1.06, 4.08], ["Te", 3.35, 3.0, 1.08], ["As", -0.12, 3.47, -3.06], ["Te", -2.58, 3.26, -2.07], ["As", -2.68, 2.99, 2.95], ["Te", -3.92, -3.0, 1.13]], "-2, not settled": [["As", -0.09, -1.52, -1.16], ["As", -0.09, 1.52, -1.17], ["As", -1.56, 0.0, 1.24], ["Te", -2.67, 2.04, -0.62], ["Te", -2.66, -2.05, -0.62], ["Te", -0.9, 1.99, 3.11], ["Te", -0.9, -2.0, 3.1], ["Te", 0.83, 3.92, 0.15], ["Te", 0.84, -3.92, 0.16], ["Te", -1.87, 0.0, -3.79], ["Te", 2.87, 2.01, 2.45], ["Te", 2.87, -2.01, 2.45], ["As", -1.88, 3.97, 1.34], ["As", -1.87, -3.97, 1.34], ["As", 2.91, 1.97, -2.99], ["As", 2.91, -1.98, -3.0]]}}}, "notes": {"on all the methods": ["Charges from +4 to −2 were calculated, in a supercell of 50 atoms whose images lie 10.0 Å apart. There, at one mean-value k-point, away from Γ, VASP relaxed 121 defect structures with PBEsol, and then, with r²SCAN+rVV10, the best at each charge that the defect held. A relaxation stops, often at its first step in the second functional, once it is predicted to gain under 4 meV more in the first or 8 meV in the second (16 after its first step), and that gain is counted. One that runs out of steps may have up to 50 meV left. The size correction (after Kumagai and Oba) uses a static permittivity of 21 to 140 by axis. Each of three sites of Te had its own search through the charges. The numbers here are for the site Te3, on which the defect costs least in PBEsol at a charge of −2.", "An element's sites are numbered in the order in which the structure lists them.", "Every value leaves out spin–orbit coupling, which in r²SCAN+rVV10 narrows the host's gap by 0.14 eV (26%).", "The host was relaxed with its symmetry kept. On a coarser k-mesh that both codes took, VASP's gap with the supercell's PAW files differs from our DFT code's in HSE06 by −0.042 eV (−5.5%), and in DD-RSH-CAM by −0.019 eV (−3.1%). The conduction-band bottom is set by our DFT code's gap, so depths below it from VASP's cells would change by as much against VASP's own.", "DD-RSH-CAM's share of exact exchange comes from the electronic permittivity in r²SCAN, and wasn't made self-consistent. Fitted to the screening in the random-phase approximation on r²SCAN's bands, its inverse range is 1.20 Å⁻¹.", "The search can miss a lower structure. In the quickest 59 settled defects of a random sample, twelve further random starting structures at each charge that they held lowered the least energy at some Fermi level by over 0.1 eV in 8, in r²SCAN's first supercell, and by up to 1.3 eV (26% of that gap). This record's search had no such random structures.", "These energies are the first supercell's alone, at one k-point. ", "To scale any error here, 0.1 eV is 13% of this crystal's gap in HSE06. The tests and other runs of ours that the methods' notes cite mostly used earlier builds of the programs."], "on r²SCAN+rVV10": ["The band edges are HSE06's, by our DFT code, 0.8 eV apart, with the top placed by VASP. Aligned by the mean electrostatic potential, HSE06's valence-band top lies 0.15 eV below r²SCAN+rVV10's, and its conduction-band bottom 0.09 eV above r²SCAN+rVV10's, whose gap is 0.52 eV with the supercell's settings. Unless it is said below, a deep level stays put while those edges move, so its depth changes by that edge's shift.", "The defect's levels aren't settled, since at a charge of +2 a rearrangement reached the far half of the cell. Started from the same rearrangement, the perfect supercell gains nothing that matters in PBEsol, so the rearrangement is the defect's own, and reaches too far for this cell.", "The study goes on without counting those runs of the defect, so none of the numbers below is settled. As the Fermi level rises through the gap, the defect's charge goes from +2 to 0, then −2. (+2/0) lies 0.17 eV above the valence-band top and 0.59 eV below the conduction-band bottom. It takes more than one electron at once (negative U), and there the charge +1 lies 0.21 eV higher. (0/−2) lies 0.37 eV above the valence-band top and 0.39 eV below the conduction-band bottom. It takes more than one electron at once (negative U), and there the charge −1 lies 0.36 eV higher by a hydrogen-like estimate.", "At a charge of +2 the defect can capture an electron from the conduction-band bottom, which frees 0.38 eV. Its luminescence isn't settled, since with the atoms held the charge of +1 didn't stay on the defect, so these numbers are only for information. The atoms then move, by 14.6 amu^½ Å in mass-weighted distance, and give 0.50 eV to phonons, which is more than that, so it gives off no light. By the forces that set off that motion, the phonons' mean energy is 8 meV, and so the Huang–Rhys factor is 64. The two states' parabolas cross 0.01 eV up, which is the classical barrier to capture without light. Any error in HSE06's gap passes into these energies. This capture is at the level (+2/+1), 0.38 eV above the valence-band top and 0.38 eV below the conduction-band bottom. That isn't among the levels above, since the state at a charge of +1 misses being stable by 0.21 eV where it comes nearest. In that state, with one unpaired electron, it has 2 As at 1.88 to 1.92 Å and 1 Te at 2.08 Å, where Te had 3 As at 2.73 to 2.99 Å (of which 1 As is now 4.75 Å away), and lies 2.3 Å off the site, and 3 As atoms have moved 0.7 to 0.9 Å off their sites.", "At a charge of +4, +2, 0 and −1 at least one starting structure didn't settle, or moved atoms too far out for this cell, and is left out. That near the valence-band top, and at so high a charge, (+2/0) may not lie in the gap at all, given the error of the correction for the cell's size.", "The levels on the other sites are only for information, and are from r²SCAN+rVV10's energies, counted from HSE06's valence-band top. On Te1 it costs 0.15 eV more in mid-gap, and has (0/−1) not settled; (−1/−2) shallow, under 0.01 eV from the valence-band top by a hydrogen-like model, though that isn't settled. On Te2 it costs 0.06 eV more in mid-gap, and has (0/−2) at 0.14 eV. On Te1 the levels aren't settled, since at a charge of +4, +3, +2, +1 and 0 a rearrangement reached the far half of the cell. Started from the same rearrangement, the perfect supercell gains nothing that matters in PBEsol, so the rearrangement is the defect's own, and reaches too far for this cell. So a lower state on another site may have been missed.", "These further numbers aren't settled. Another state at a charge of +2 isn't counted, since a rearrangement reached the far half of the cell. If it is counted, then by r²SCAN+rVV10's own states, at +4, +3, +2, +1, 0, −1 and −2, (+2/0) lies 0.21 eV above the valence-band top. In PBEsol the perfect supercell rearranges too, and falls by 0.13 eV, so a rearranged cell's energy may include a gain that isn't the defect's.", "The chemical potentials rest on energies at 0 K in r²SCAN+rVV10, by our DFT code, of the elements, the host and any competing phases, each relaxed within its symmetry and searched for lower magnetic states in small cells. Those phases were picked from lists of known and predicted crystals by earlier calculations and learned potentials' estimates, so one may have been missed. Unmeasured cells that seem to be only the host with a little of the guest weren't counted.", "At a charge of 0 and +2 it has moved so far that it is really an interstitial beside a vacancy.", "Only the nearest neighbours are listed, so longer bonds may be left out."], "on HSE06": ["The defect's levels aren't settled, since at a charge of +2 a rearrangement reached the far half of the cell. Started from the same rearrangement, the perfect supercell gains nothing that matters in PBEsol, so the rearrangement is the defect's own, and reaches too far for this cell. The study goes on without counting those runs of the defect, so none of the numbers below is settled.", "Our DFT code then relaxed the perfect cell and eight of the defect's structures in HSE06, on the same lattice but without dispersion forces. The perfect cell's atoms moved by up to 0.03 Å, which gained 0.08 eV, and the defect's structures were given the same moves beforehand. The valence-band top and the gap of 0.73 eV are HSE06's by our DFT code for the crystal's own cell, whose atoms were relaxed likewise, but on a k-mesh and with its symmetry kept. That narrowed the gap by 0.03 eV.", "At each structure's end our DFT code searched for a lower electronic state, with the net spin free. The atoms were held in that search, so it can miss a state that is lower only once they have moved. For the states that count it found none more than 0.03 eV lower.", "Its levels in HSE06 aren't settled, since not every run finished soundly.", "Counting from the valence-band top, the study from r²SCAN+rVV10's energies, in HSE06's gap of 0.76 eV on r²SCAN's structure, has (+2/0) at 0.17 eV; (0/−2) at 0.37 eV.", "These further numbers aren't settled. States at a charge of +4 and +3 aren't counted, since in the hybrid even the atoms far from the defect moved a long way. Another state at a charge of +2 isn't counted, since a rearrangement reached the far half of the cell before the hybrid's own relaxation. If they are counted, then by HSE06's own states, at +4, +3, +2, +1, 0, −1 and −2, (+4/+2) lies 0.10 eV above the valence-band top, (+2/0) lies 0.20 eV above the valence-band top, (0/−2) lies 0.25 eV below the conduction-band bottom, the uncounted state at a charge of +2 misses being stable by 0.04 eV and the uncounted state at a charge of +3 misses being stable by 0.07 eV. The energy of so spread a hole depends on the cell. At its one k-point, the perfect crystal's highest filled level lies 0.16 eV below the valence-band top, and the hole gains up to 0.09 eV by exchange with itself. In PBEsol the perfect supercell rearranges too, and falls by 0.13 eV, so a rearranged cell's energy may include a gain that isn't the defect's."], "on DD-RSH-CAM": ["The defect's levels aren't settled, since at a charge of +2 a rearrangement reached the far half of the cell. Started from the same rearrangement, the perfect supercell gains nothing that matters in PBEsol, so the rearrangement is the defect's own, and reaches too far for this cell. The study goes on without counting those runs of the defect, so none of the numbers below is settled.", "Our DFT code then relaxed the perfect cell and eight of the defect's structures in DD-RSH-CAM, on the same lattice but without dispersion forces. The perfect cell's atoms moved by up to 0.02 Å, which gained 0.02 eV, and the defect's structures were given the same moves beforehand. The valence-band top and the gap of 0.60 eV are DD-RSH-CAM's by our DFT code for the crystal's own cell, whose atoms were relaxed likewise, but on a k-mesh and with its symmetry kept. That hardly changed the gap. DD-RSH-CAM's share of exact exchange falls from 100% at short range to 3% at long range, which is the inverse of the crystal's electronic permittivity, and is half way between at 0.4 Å.", "At each structure's end our DFT code searched for a lower electronic state, with the net spin free. The atoms were held in that search, so it can miss a state that is lower only once they have moved. For the states that count it found none more than 0.03 eV lower.", "As the Fermi level rises through the gap, the defect's charge goes from +4 to +2, then 0, then −2. (+4/+2) lies 0.08 eV above the valence-band top and 0.52 eV below the conduction-band bottom. It takes more than one electron at once, and there the charge +3 lies at most 0.08 eV higher (which is what a free hole adds to the charge of +2), so the size of any negative U isn't known. (+2/0) lies 0.09 eV above the valence-band top and 0.52 eV below the conduction-band bottom. It takes more than one electron at once, but there the charge +1 lies 0.07 eV higher, so near that a negative U isn't shown. (0/−2) lies 0.33 eV above the valence-band top and 0.27 eV below the conduction-band bottom. It takes more than one electron at once (negative U), and there the charge −1 lies 0.32 eV higher.", "Counting from the valence-band top, the study from r²SCAN+rVV10's energies, in HSE06's gap of 0.8 eV, has (+2/0) at 0.17 eV; (0/−2) at 0.37 eV. That puts (+2/0) 0.59 eV and (0/−2) 0.39 eV below HSE06's conduction-band bottom.", "At a charge of −2, it has 3 As at 1.90 to 1.96 Å, where Te had 3 As at 2.73 to 2.97 Å, and lies 0.9 Å off the site. At a charge of +4, it has 2 As at 1.90 to 1.96 Å and 1 Te at 2.03 Å, where Te had 3 As at 2.73 to 2.97 Å (of which 2 As are now 5.37 to 6.95 Å away), and lies 4.6 Å off the site, and 2 As atoms have moved 0.8 to 1.0 Å away from the defect's site, and two Te have formed a bond of 3.09 Å.", "The defect's own relaxation in DD-RSH-CAM gained 0.04 eV at +4, 0.04 eV at +2, 0.03 eV at +1, 0.03 eV at 0, 0.03 eV at −1 and 0.04 eV at −2. At a charge of +4 a carrier has a wide orbital, which in so small a cell gains up to 0.06 eV too much by exchange with itself, so it may be bound that much less.", "At a charge of +2 the defect can capture an electron from the conduction-band bottom, which frees 0.45 eV. Its luminescence isn't settled, since with the atoms held the charge of +1 didn't stay on the defect, so these numbers are only for information. The atoms then move, by 15.3 amu^½ Å in mass-weighted distance, and give 0.52 eV to phonons, which is more than that, so it gives off no light. By the forces that set off that motion, the phonons' mean energy is 8 meV, and so the Huang–Rhys factor is 68. The two states' parabolas cross 0.00 eV up, which is the classical barrier to capture without light. Any error in DD-RSH-CAM's gap passes into these energies. This capture is at the level (+2/+1), 0.15 eV above the valence-band top and 0.45 eV below the conduction-band bottom. That isn't among the levels above, since the state at a charge of +1 misses being stable by 0.07 eV where it comes nearest. In that state, with one unpaired electron, it has 2 As at 1.88 to 1.92 Å and 1 Te at 2.07 Å, where Te had 3 As at 2.73 to 2.97 Å (of which 1 As is now 4.76 Å away), and lies 2.3 Å off the site, and 3 As atoms have moved 0.7 to 0.9 Å off their sites.", "At a charge of +4, +2, 0 and −1 at least one starting structure didn't settle, or moved atoms too far out for this cell, and is left out. That near the valence-band top, and at so high a charge, (+4/+2) and (+2/0) may not lie in the gap at all, given the error of the correction for the cell's size. That near the conduction-band bottom, and at so high a charge, (0/−2) may not lie in the gap at all, given the error of the correction for the cell's size.", "The levels on the other sites are only for information, and are from r²SCAN+rVV10's energies, counted from HSE06's valence-band top. On Te1 it costs 0.15 eV more in mid-gap, and has (0/−1) not settled; (−1/−2) shallow, under 0.01 eV from the valence-band top by a hydrogen-like model, though that isn't settled. On Te2 it costs 0.06 eV more in mid-gap, and has (0/−2) at 0.14 eV. On Te1 the levels aren't settled, since at a charge of +4, +3, +2, +1 and 0 a rearrangement reached the far half of the cell. Started from the same rearrangement, the perfect supercell gains nothing that matters in PBEsol, so the rearrangement is the defect's own, and reaches too far for this cell. So a lower state on another site may have been missed.", "These further numbers aren't settled. Another state at a charge of +2 isn't counted, since a rearrangement reached the far half of the cell before the hybrid's own relaxation. A state at a charge of +3 isn't counted, since a carrier is held only weakly or loosely, and a distortion that wasn't calculated might trap it. If they are counted, then by DD-RSH-CAM's own states, at +4, +3, +2, +1, 0, −1 and −2, (+4/+2) lies 0.01 eV above the valence-band top, (+2/0) lies 0.16 eV above the valence-band top and the uncounted state at a charge of +3 misses being stable by 0.02 eV. The energy of so spread a hole depends on the cell. At its one k-point, the perfect crystal's highest filled level lies 0.15 eV below the valence-band top, and the hole gains up to 0.06 eV by exchange with itself. In PBEsol the perfect supercell rearranges too, and falls by 0.13 eV, so a rearranged cell's energy may include a gain that isn't the defect's.", "No charge more positive than +4 was calculated, though it may reach one, so a level may be missing, and the formation energy too high.", "At a charge of 0, +2 and +4 it has moved so far that it is really an interstitial beside a vacancy.", "Only the nearest neighbours are listed, so longer bonds may be left out."]}, "run_times": ["HSE06 single point, with a search for lower states, in our DFT code (50 atoms): 339 s on 8 vCPUs (AMD EPYC).", "HSE06 relaxation, with a search for lower states, in our DFT code, 9 runs (50 atoms): 542 to 4,907 s each on 8 vCPUs (AMD EPYC, Intel Xeon).", "HSE06 band edges of the host in our DFT code, 2 runs (10 atoms): 55 to 85 s each on 16 vCPUs (AMD EPYC, Intel Xeon).", "HSE06 relaxation of the host's own cell in our DFT code (10 atoms): 131 s on 8 vCPUs (Intel Xeon).", "DD-RSH-CAM single point, with a search for lower states, in our DFT code, 2 runs (50 atoms): 714 to 859 s each on 8 vCPUs (AMD EPYC, Intel Xeon).", "DD-RSH-CAM relaxation, with a search for lower states, in our DFT code, 9 runs (50 atoms): 324 to 4,403 s each on 8 vCPUs (AMD EPYC, Intel Xeon).", "DD-RSH-CAM band edges of the host in our DFT code, 2 runs (10 atoms): 92 to 96 s each on 16 vCPUs (Intel Xeon).", "DD-RSH-CAM relaxation of the host's own cell in our DFT code (10 atoms): 118 s on 8 vCPUs (Intel Xeon)."]}